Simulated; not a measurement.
{"material": "amorphous GaNbO₄ on GaN", "family": "amorphous insulators on GaN and silicon carbide", "design": {"channel": "GaN", "host": "Nb", "guest": "Ga", "share": 0.5, "nitrogen": 0}, "what": "one periodic stack of amorphous GaNbO₄ and GaN(0001), with two interfaces", "formula": "Ga139Nb19H18N120O85", "method": "Quenched from the melt with the learned potential PET-MAD, and partly relaxed in r²SCAN with the channel's inner planes held. The barriers use this stack's line-up, HSE06 edges for the channel, and dielectric-dependent PBE0 edges for the vibrating glass. The channel is two mirrored halves, whose backs are capped with hydrogen and face each other across a gap.", "check_against_measurements": {"summary": "Barriers for holes were compared with 18 photoemission values from three groups, mostly of simple oxides on GaN. A change of insulator within one group's values was 0.63 eV off, against 1.03 eV for predicting no change, but among the metal oxides alone it was hardly better than predicting no change. Barriers for electrons failed the same check (1.6 eV off, no better than no change), and oxynitrides, the interface's own dipole and the other properties are unchecked.", "properties": {"barrier for holes": {"bar": "missed, with an error in a change of 0.63 eV, where 0.5 was allowed and predicting no change gives 1.03", "least_change_taken_as_resolved": "0.65 eV"}}, "failed": {"barrier for electrons": "an error in a change of 1.63 eV, against a bar of 0.50 and 1.60 for predicting no change"}}, "known_limit": "Against 12 measured cases on GaN and SiC, ten of this method's conduction edges were within about 0.8 eV, as often high as low. MgO's was about 3 eV too low, and that of an oxide of Al and Ti 1.5 eV too high. So a change in the barrier for electrons between insulators was no better than predicting none.", "caveats": ["By our own rule, a cell is partly crystallised if its cations' strongest Bragg peak is over half a perfect crystal's. Glassy ones have 0.15 to 0.4 of it, and some lie between.", "The hybrid's gaps of these glasses can miss those of real films by about 2 eV either way. Silica's is 9.9 eV against a measured 8.9 (Afanas'ev and Stesmans, 2000), and MgO's barriers on GaN are 2.3 eV for holes and 0.1 for electrons, against a measured 1.2 and 2.8 (Supardan and colleagues, 2019)."], "against_photoemission": "This very pair wasn't compared. In the check's Ga₂O₃ on GaN, the insulator's conduction edge over the channel's valence edge is 0.38 eV below one group's measured value, and the barrier for holes is within 0.1 eV of one group's measured value. This design may miss by another amount.", "quench_ps": 13.8, "partly_crystallised": false, "strongest_bragg_peak_of_the_cations": 0.302, "barriers_ev": {"electrons": 1.39, "holes": 1.089}, "r2scan_gap_at_one_k_point_ev": 2.395, "largest_force_left_ev_angstrom": 0.096, "structure_from_learned_potential": {"lattice_angstrom": [[9.567, 5.524, 0.0], [-9.567, 5.524, 0.0], [0.0, 0.0, 49.357]], "sites_fractional": [["Ga", 0.0015, 0.5001, 0.5699], ["Ga", 0.1698, 0.8358, 0.5685], ["Ga", 0.0064, 0.0056, 0.5631], ["Ga", 0.1658, 0.3352, 0.5702], ["Ga", 0.328, 0.6664, 0.5651], ["Ga", 0.3584, 0.1762, 0.5684], ["Ga", 0.4979, 0.512, 0.5706], ["Ga", 0.6666, 0.838, 0.5683], ["Ga", 0.5, 0.998, 0.5679], ["Ga", 0.655, 0.3319, 0.5667], ["Ga", 0.8339, 0.6689, 0.568], ["Ga", 0.8339, 0.176, 0.5689], ["N", 0.1609, 0.6663, 0.5542], ["N", 0.3374, 0.0038, 0.5551], ["N", 0.1792, 0.1699, 0.5573], ["N", 0.33, 0.4989, 0.5552], ["N", 0.4998, 0.8336, 0.5542], ["N", 0.5003, 0.3513, 0.5539], ["N", 0.6686, 0.6722, 0.5561], ["N", 0.837, 0.0068, 0.557], ["N", 0.6657, 0.1684, 0.5544], ["N", 0.8307, 0.4977, 0.5568], ["N", 0.0011, 0.8362, 0.5552], ["N", 0.0006, 0.3354, 0.5551], ["Ga", 0.1652, 0.666, 0.5154], ["Ga", 0.334, 0.0005, 0.5158], ["Ga", 0.1704, 0.1694, 0.5161], ["Ga", 0.3333, 0.499, 0.516], ["Ga", 0.4998, 0.8337, 0.5153], ["Ga", 0.4999, 0.3362, 0.5152], ["Ga", 0.6661, 0.6663, 0.5163], ["Ga", 0.8324, 0.0011, 0.5157], ["Ga", 0.6665, 0.1667, 0.5156], ["Ga", 0.8336, 0.4992, 0.5165], ["Ga", 0.0004, 0.8324, 0.5153], ["Ga", 0.0004, 0.3342, 0.5162], ["N", 0.0, 0.5, 0.5029], ["N", 0.1667, 0.8333, 0.5029], ["N", 0.0, 0.0, 0.5029], ["N", 0.1667, 0.3333, 0.5029], ["N", 0.3333, 0.6667, 0.5029], ["N", 0.3333, 0.1667, 0.5029], ["N", 0.5, 0.5, 0.5029], ["N", 0.6667, 0.8333, 0.5029], ["N", 0.5, 0.0, 0.5029], ["N", 0.6667, 0.3333, 0.5029], ["N", 0.8333, 0.6667, 0.5029], ["N", 0.8333, 0.1667, 0.5029], ["Ga", 0.0, 0.5, 0.4632], ["Ga", 0.1667, 0.8333, 0.4632], ["Ga", 0.0, 0.0, 0.4632], ["Ga", 0.1667, 0.3333, 0.4632], ["Ga", 0.3333, 0.6667, 0.4632], ["Ga", 0.3333, 0.1667, 0.4632], ["Ga", 0.5, 0.5, 0.4632], ["Ga", 0.6667, 0.8333, 0.4632], ["Ga", 0.5, 0.0, 0.4632], ["Ga", 0.6667, 0.3333, 0.4632], ["Ga", 0.8333, 0.6667, 0.4632], ["Ga", 0.8333, 0.1667, 0.4632], ["N", 0.1667, 0.6667, 0.4503], ["N", 0.3333, 1.0, 0.4503], ["N", 0.1667, 0.1667, 0.4503], ["N", 0.3333, 0.5, 0.4503], ["N", 0.5, 0.8333, 0.4503], ["N", 0.5, 0.3333, 0.4503], ["N", 0.6667, 0.6667, 0.4503], ["N", 0.8333, 1.0, 0.4503], ["N", 0.6667, 0.1667, 0.4503], ["N", 0.8333, 0.5, 0.4503], ["N", 0.0, 0.8333, 0.4503], ["N", 1.0, 0.3333, 0.4503], ["Ga", 0.1667, 0.6667, 0.4106], ["Ga", 0.3333, 1.0, 0.4106], ["Ga", 0.1667, 0.1667, 0.4106], ["Ga", 0.3333, 0.5, 0.4106], ["Ga", 0.5, 0.8333, 0.4106], ["Ga", 0.5, 0.3333, 0.4106], ["Ga", 0.6667, 0.6667, 0.4106], ["Ga", 0.8333, 1.0, 0.4106], ["Ga", 0.6667, 0.1667, 0.4106], ["Ga", 0.8333, 0.5, 0.4106], ["Ga", 0.0, 0.8333, 0.4106], ["Ga", 1.0, 0.3333, 0.4106], ["N", 0.0, 0.5, 0.3976], ["N", 0.1667, 0.8333, 0.3976], ["N", 0.0, 0.0, 0.3976], ["N", 0.1667, 0.3333, 0.3976], ["N", 0.3333, 0.6667, 0.3976], ["N", 0.3333, 0.1667, 0.3976], ["N", 0.5, 0.5, 0.3976], ["N", 0.6667, 0.8333, 0.3976], ["N", 0.5, 0.0, 0.3976], ["N", 0.6667, 0.3333, 0.3976], ["N", 0.8333, 0.6667, 0.3976], ["N", 0.8333, 0.1667, 0.3976], ["Ga", 0.0, 0.5, 0.358], ["Ga", 0.1667, 0.8333, 0.358], ["Ga", 0.0, 0.0, 0.358], ["Ga", 0.1667, 0.3333, 0.358], ["Ga", 0.3333, 0.6667, 0.358], ["Ga", 0.3333, 0.1667, 0.358], ["Ga", 0.5, 0.5, 0.358], ["Ga", 0.6667, 0.8333, 0.358], ["Ga", 0.5, 0.0, 0.358], ["Ga", 0.6667, 0.3333, 0.358], ["Ga", 0.8333, 0.6667, 0.358], ["Ga", 0.8333, 0.1667, 0.358], ["N", 0.1667, 0.6667, 0.345], ["N", 0.3333, 1.0, 0.345], ["N", 0.1667, 0.1667, 0.345], ["N", 0.3333, 0.5, 0.345], ["N", 0.5, 0.8333, 0.345], ["N", 0.5, 0.3333, 0.345], ["N", 0.6667, 0.6667, 0.345], ["N", 0.8333, 1.0, 0.345], ["N", 0.6667, 0.1667, 0.345], ["N", 0.8333, 0.5, 0.345], ["N", 0.0, 0.8333, 0.345], ["N", 1.0, 0.3333, 0.345], ["H", 0.3333, 1.0, 0.3243], ["H", 0.1667, 0.1667, 0.3243], ["H", 0.3333, 0.5, 0.3243], ["H", 0.5, 0.8333, 0.3243], ["H", 0.6667, 0.6667, 0.3243], ["H", 0.6667, 0.1667, 0.3243], ["H", 0.8333, 0.5, 0.3243], ["H", 0.0, 0.8333, 0.3243], ["H", 1.0, 0.3333, 0.3243], ["Ga", 0.9961, 0.4991, 0.0002], ["Ga", 0.1621, 0.8272, 0.0019], ["Ga", 0.9989, 0.0025, 0.9988], ["Ga", 0.1571, 0.3269, 0.001], ["Ga", 0.3346, 0.6605, 0.998], ["Ga", 0.3278, 0.1557, 0.0012], ["Ga", 0.4861, 0.4866, 0.9992], ["Ga", 0.6726, 0.8229, 0.9996], ["Ga", 0.4974, 0.9969, 0.9999], ["Ga", 0.6648, 0.3322, 0.0007], ["Ga", 0.8209, 0.6744, 0.9999], ["Ga", 0.8253, 0.164, 0.0], ["N", 0.167, 0.6612, 0.0123], ["N", 0.3292, 0.9915, 0.0145], ["N", 0.1643, 0.1633, 0.0132], ["N", 0.3255, 0.4924, 0.0131], ["N", 0.5039, 0.8294, 0.0109], ["N", 0.4949, 0.3264, 0.0129], ["N", 0.6486, 0.6501, 0.0146], ["N", 0.8303, 0.999, 0.0122], ["N", 0.661, 0.1642, 0.0136], ["N", 0.8303, 0.5066, 0.0119], ["N", 0.9954, 0.833, 0.0123], ["N", 0.9917, 0.3304, 0.0134], ["Ga", 0.1674, 0.6655, 0.0523], ["Ga", 0.3335, 0.9994, 0.0532], ["Ga", 0.1665, 0.1662, 0.0526], ["Ga", 0.333, 0.4994, 0.0523], ["Ga", 0.5006, 0.8325, 0.0515], ["Ga", 0.4995, 0.3331, 0.0524], ["Ga", 0.664, 0.6642, 0.0532], ["Ga", 0.8331, 0.0001, 0.0522], ["Ga", 0.6658, 0.1661, 0.0527], ["Ga", 0.8329, 0.5013, 0.0521], ["Ga", 0.9994, 0.8336, 0.0524], ["Ga", 0.999, 0.3329, 0.0527], ["N", 0.0, 0.5, 0.0656], ["N", 0.1667, 0.8333, 0.0656], ["N", 0.0, 0.0, 0.0656], ["N", 0.1667, 0.3333, 0.0656], ["N", 0.3333, 0.6667, 0.0656], ["N", 0.3333, 0.1667, 0.0656], ["N", 0.5, 0.5, 0.0656], ["N", 0.6667, 0.8333, 0.0656], ["N", 0.5, 0.0, 0.0656], ["N", 0.6667, 0.3333, 0.0656], ["N", 0.8333, 0.6667, 0.0656], ["N", 0.8333, 0.1667, 0.0656], ["Ga", 0.0, 0.5, 0.1052], ["Ga", 0.1667, 0.8333, 0.1052], ["Ga", 0.0, 0.0, 0.1052], ["Ga", 0.1667, 0.3333, 0.1052], ["Ga", 0.3333, 0.6667, 0.1052], ["Ga", 0.3333, 0.1667, 0.1052], ["Ga", 0.5, 0.5, 0.1052], ["Ga", 0.6667, 0.8333, 0.1052], ["Ga", 0.5, 0.0, 0.1052], ["Ga", 0.6667, 0.3333, 0.1052], ["Ga", 0.8333, 0.6667, 0.1052], ["Ga", 0.8333, 0.1667, 0.1052], ["N", 0.1667, 0.6667, 0.1182], ["N", 0.3333, 1.0, 0.1182], ["N", 0.1667, 0.1667, 0.1182], ["N", 0.3333, 0.5, 0.1182], ["N", 0.5, 0.8333, 0.1182], ["N", 0.5, 0.3333, 0.1182], ["N", 0.6667, 0.6667, 0.1182], ["N", 0.8333, 1.0, 0.1182], ["N", 0.6667, 0.1667, 0.1182], ["N", 0.8333, 0.5, 0.1182], ["N", 0.0, 0.8333, 0.1182], ["N", 1.0, 0.3333, 0.1182], ["Ga", 0.1667, 0.6667, 0.1579], ["Ga", 0.3333, 1.0, 0.1579], ["Ga", 0.1667, 0.1667, 0.1579], ["Ga", 0.3333, 0.5, 0.1579], ["Ga", 0.5, 0.8333, 0.1579], ["Ga", 0.5, 0.3333, 0.1579], ["Ga", 0.6667, 0.6667, 0.1579], ["Ga", 0.8333, 1.0, 0.1579], ["Ga", 0.6667, 0.1667, 0.1579], ["Ga", 0.8333, 0.5, 0.1579], ["Ga", 0.0, 0.8333, 0.1579], ["Ga", 1.0, 0.3333, 0.1579], ["N", 0.0, 0.5, 0.1708], ["N", 0.1667, 0.8333, 0.1708], ["N", 0.0, 0.0, 0.1708], ["N", 0.1667, 0.3333, 0.1708], ["N", 0.3333, 0.6667, 0.1708], ["N", 0.3333, 0.1667, 0.1708], ["N", 0.5, 0.5, 0.1708], ["N", 0.6667, 0.8333, 0.1708], ["N", 0.5, 0.0, 0.1708], ["N", 0.6667, 0.3333, 0.1708], ["N", 0.8333, 0.6667, 0.1708], ["N", 0.8333, 0.1667, 0.1708], ["Ga", 0.0, 0.5, 0.2105], ["Ga", 0.1667, 0.8333, 0.2105], ["Ga", 0.0, 0.0, 0.2105], ["Ga", 0.1667, 0.3333, 0.2105], ["Ga", 0.3333, 0.6667, 0.2105], ["Ga", 0.3333, 0.1667, 0.2105], ["Ga", 0.5, 0.5, 0.2105], ["Ga", 0.6667, 0.8333, 0.2105], ["Ga", 0.5, 0.0, 0.2105], ["Ga", 0.6667, 0.3333, 0.2105], ["Ga", 0.8333, 0.6667, 0.2105], ["Ga", 0.8333, 0.1667, 0.2105], ["N", 0.1667, 0.6667, 0.2234], ["N", 0.3333, 1.0, 0.2234], ["N", 0.1667, 0.1667, 0.2234], ["N", 0.3333, 0.5, 0.2234], ["N", 0.5, 0.8333, 0.2234], ["N", 0.5, 0.3333, 0.2234], ["N", 0.6667, 0.6667, 0.2234], ["N", 0.8333, 1.0, 0.2234], ["N", 0.6667, 0.1667, 0.2234], ["N", 0.8333, 0.5, 0.2234], ["N", 0.0, 0.8333, 0.2234], ["N", 1.0, 0.3333, 0.2234], ["H", 0.3333, 1.0, 0.2441], ["H", 0.1667, 0.1667, 0.2441], ["H", 0.3333, 0.5, 0.2441], ["H", 0.5, 0.8333, 0.2441], ["H", 0.6667, 0.6667, 0.2441], ["H", 0.6667, 0.1667, 0.2441], ["H", 0.8333, 0.5, 0.2441], ["H", 0.0, 0.8333, 0.2441], ["H", 1.0, 0.3333, 0.2441], ["O", 0.642, 0.8375, 0.6054], ["Nb", 0.6387, 0.182, 0.62], ["O", 0.1106, 0.1175, 0.8725], ["O", 0.8854, 0.0514, 0.8485], ["O", 0.3495, 0.1118, 0.7303], ["O", 0.6208, 0.6145, 0.7598], ["O", 0.9109, 0.9981, 0.9145], ["O", 0.1891, 0.8408, 0.6039], ["O", 0.5671, 0.0784, 0.7545], ["O", 0.1306, 0.421, 0.7677], ["O", 0.6116, 0.333, 0.7062], ["O", 0.2801, 0.6934, 0.7994], ["O", 0.9855, 0.2639, 0.8152], ["Ga", 0.2956, 0.4335, 0.9436], ["O", 0.7606, 0.309, 0.8018], ["Nb", 0.2783, 0.1516, 0.8917], ["O", 0.0607, 0.5577, 0.7294], ["Nb", 0.0559, 0.4783, 0.6888], ["Nb", 0.4098, 0.4278, 0.8415], ["O", 0.1542, 0.1688, 0.678], ["O", 0.3431, 0.1359, 0.9643], ["O", 0.7674, 0.5742, 0.8059], ["O", 0.973, 0.3005, 0.9218], ["O", 0.1377, 0.4825, 0.6556], ["Nb", 0.489, 0.7058, 0.624], ["Nb", 0.9887, 0.1406, 0.6825], ["Ga", 0.7046, 0.268, 0.6855], ["O", 0.0064, 0.0266, 0.9614], ["O", 0.5399, 0.7404, 0.6609], ["O", 0.4537, 0.4377, 0.9611], ["O", 0.0456, 0.5974, 0.8999], ["Ga", 0.4974, 0.1056, 0.8469], ["Ga", 0.6119, 0.3584, 0.8907], ["O", 0.2258, 0.2609, 0.9203], ["O", 0.8729, 0.4277, 0.6783], ["Ga", 0.1868, 0.6992, 0.6228], ["O", 0.5518, 0.3306, 0.7687], ["O", 0.4452, 0.928, 0.7022], ["Nb", 0.4789, 0.3007, 0.7318], ["O", 0.4927, 0.5529, 0.6076], ["Ga", 0.932, 0.9549, 0.8789], ["O", 0.4711, 0.0807, 0.8112], ["Nb", 0.8637, 0.5788, 0.634], ["O", 0.1372, 0.3204, 0.964], ["Ga", 0.3952, 0.7074, 0.9273], ["O", 0.6065, 0.1614, 0.6565], ["O", 0.3436, 0.835, 0.9191], ["Nb", 0.9047, 0.6392, 0.8943], ["Ga", 0.4017, 0.9761, 0.7359], ["O", 0.0583, 0.3768, 0.866], ["Nb", 0.842, 0.3385, 0.9423], ["O", 0.1656, 0.8258, 0.9644], ["Nb", 0.3955, 0.7684, 0.6823], ["O", 0.586, 0.0015, 0.8568], ["O", 0.6744, 0.6981, 0.7075], ["Nb", 0.8341, 0.77, 0.6876], ["O", 0.53, 0.0054, 0.6048], ["O", 0.4551, 0.5918, 0.8605], ["O", 0.2174, 0.005, 0.9167], ["O", 0.8021, 0.1797, 0.9631], ["Ga", 0.4472, 0.6957, 0.7965], ["O", 0.684, 0.5534, 0.8882], ["O", 0.5239, 0.2347, 0.5963], ["O", 0.8153, 0.2124, 0.6051], ["Nb", 0.9518, 0.3327, 0.786], ["Ga", 0.4895, 0.296, 0.9501], ["O", 0.937, 0.2119, 0.6531], ["Ga", 0.8806, 0.8654, 0.9417], ["O", 0.8736, 0.5352, 0.8549], ["O", 0.7766, 0.4004, 0.9117], ["O", 0.6638, 0.3347, 0.9629], ["O", 0.608, 0.8429, 0.8113], ["O", 0.1959, 0.6979, 0.6891], ["Ga", 0.1117, 0.7379, 0.7183], ["O", 0.464, 0.5443, 0.8058], ["O", 0.0056, 0.5362, 0.7862], ["Nb", 0.6884, 0.9283, 0.8441], ["O", 0.9846, 0.7832, 0.7076], ["Ga", 0.5949, 0.5043, 0.7894], ["O", 0.042, 0.6702, 0.6471], ["O", 0.3503, 0.7711, 0.6446], ["O", 0.73, 0.1442, 0.7054], ["O", 0.0261, 0.5087, 0.6075], ["Nb", 0.5205, 0.6472, 0.7338], ["Ga", 0.0305, 0.3503, 0.6266], ["O", 0.1285, 0.2985, 0.6053], ["O", 0.3216, 0.6627, 0.6021], ["O", 0.8422, 0.1775, 0.7638], ["O", 0.9647, 0.4861, 0.9628], ["O", 0.8787, 0.9342, 0.671], ["Ga", 0.5808, 0.1843, 0.7848], ["O", 0.4765, 0.2406, 0.9149], ["Ga", 0.0572, 0.2355, 0.8491], ["O", 0.8956, 0.7212, 0.9268], ["Nb", 0.7464, 0.0496, 0.7342], ["O", 0.616, 0.8586, 0.7367], ["O", 0.7142, 0.8185, 0.8696], ["O", 0.4727, 0.9856, 0.9631], ["Nb", 0.3108, 0.9457, 0.9429], ["O", 0.2407, 0.8127, 0.7465], ["O", 0.8945, 0.0407, 0.7197], ["O", 0.4204, 0.3378, 0.874], ["Nb", 0.7488, 0.4352, 0.8294], ["O", 0.9592, 0.8045, 0.8751], ["O", 0.8551, 0.6771, 0.6047], ["Nb", 0.176, 0.6117, 0.7677], ["O", 0.5422, 0.3828, 0.8238], ["O", 0.0427, 0.3217, 0.7036], ["Ga", 0.5872, 0.6527, 0.888], ["O", 0.3918, 0.6537, 0.7596], ["O", 0.4239, 0.4296, 0.7272], ["Ga", 0.0935, 0.4564, 0.8981], ["O", 0.6394, 0.2838, 0.8587], ["O", 0.775, 0.6313, 0.6609], ["O", 0.7704, 0.7749, 0.9717], ["O", 0.3495, 0.0709, 0.8681], ["O", 0.7447, 0.3933, 0.6242], ["O", 0.2673, 0.5268, 0.9143], ["O", 0.3534, 0.6268, 0.9622], ["Ga", 0.0442, 0.1745, 0.9358], ["O", 0.3844, 0.6286, 0.7051], ["O", 0.5596, 0.7189, 0.9188], ["O", 0.2317, 0.3087, 0.832]]}, "structure_after_r2scan": {"lattice_angstrom": [[9.567, 5.524, 0.0], [-9.567, 5.524, 0.0], [0.0, 0.0, 49.357]], "sites_fractional": [["Ga", 0.9998, 0.4963, 0.5708], ["Ga", 0.1718, 0.8385, 0.5691], ["Ga", 0.0066, 0.0053, 0.5632], ["Ga", 0.1686, 0.3352, 0.5696], ["Ga", 0.3285, 0.667, 0.5669], ["Ga", 0.3595, 0.1759, 0.5692], ["Ga", 0.4991, 0.5116, 0.5702], ["Ga", 0.6681, 0.8376, 0.568], ["Ga", 0.5003, 0.9987, 0.568], ["Ga", 0.6543, 0.3312, 0.5671], ["Ga", 0.8368, 0.6669, 0.5684], ["Ga", 0.8321, 0.174, 0.5688], ["N", 0.1608, 0.6662, 0.5555], ["N", 0.3382, 0.0045, 0.5548], ["N", 0.1794, 0.1695, 0.5572], ["N", 0.3318, 0.5021, 0.5552], ["N", 0.5002, 0.8329, 0.5546], ["N", 0.5001, 0.3507, 0.5538], ["N", 0.6723, 0.6722, 0.5563], ["N", 0.8375, 0.0065, 0.5566], ["N", 0.6653, 0.1682, 0.5542], ["N", 0.831, 0.4954, 0.5567], ["N", 0.0025, 0.836, 0.5555], ["N", 0.0012, 0.3337, 0.5555], ["Ga", 0.1653, 0.6659, 0.5162], ["Ga", 0.3343, 0.0008, 0.5158], ["Ga", 0.1708, 0.1693, 0.5162], ["Ga", 0.3336, 0.5001, 0.5161], ["Ga", 0.4995, 0.8334, 0.5156], ["Ga", 0.4998, 0.3359, 0.5153], ["Ga", 0.6667, 0.6664, 0.5165], ["Ga", 0.8325, 0.0012, 0.5157], ["Ga", 0.6662, 0.1666, 0.5156], ["Ga", 0.8334, 0.4985, 0.5166], ["Ga", 0.0006, 0.8323, 0.5156], ["Ga", 0.0002, 0.334, 0.5164], ["N", 0.0, 0.5, 0.5029], ["N", 0.1667, 0.8333, 0.5029], ["N", 0.0, 0.0, 0.5029], ["N", 0.1667, 0.3333, 0.5029], ["N", 0.3333, 0.6667, 0.5029], ["N", 0.3333, 0.1667, 0.5029], ["N", 0.5, 0.5, 0.5029], ["N", 0.6667, 0.8333, 0.5029], ["N", 0.5, 0.0, 0.5029], ["N", 0.6667, 0.3333, 0.5029], ["N", 0.8333, 0.6667, 0.5029], ["N", 0.8333, 0.1667, 0.5029], ["Ga", 0.0, 0.5, 0.4632], ["Ga", 0.1667, 0.8333, 0.4632], ["Ga", 0.0, 0.0, 0.4632], ["Ga", 0.1667, 0.3333, 0.4632], ["Ga", 0.3333, 0.6667, 0.4632], ["Ga", 0.3333, 0.1667, 0.4632], ["Ga", 0.5, 0.5, 0.4632], ["Ga", 0.6667, 0.8333, 0.4632], ["Ga", 0.5, 0.0, 0.4632], ["Ga", 0.6667, 0.3333, 0.4632], ["Ga", 0.8333, 0.6667, 0.4632], ["Ga", 0.8333, 0.1667, 0.4632], ["N", 0.1667, 0.6667, 0.4503], ["N", 0.3333, 1.0, 0.4503], ["N", 0.1667, 0.1667, 0.4503], ["N", 0.3333, 0.5, 0.4503], ["N", 0.5, 0.8333, 0.4503], ["N", 0.5, 0.3333, 0.4503], ["N", 0.6667, 0.6667, 0.4503], ["N", 0.8333, 1.0, 0.4503], ["N", 0.6667, 0.1667, 0.4503], ["N", 0.8333, 0.5, 0.4503], ["N", 0.0, 0.8333, 0.4503], ["N", 1.0, 0.3333, 0.4503], ["Ga", 0.1667, 0.6667, 0.4106], ["Ga", 0.3333, 1.0, 0.4106], ["Ga", 0.1667, 0.1667, 0.4106], ["Ga", 0.3333, 0.5, 0.4106], ["Ga", 0.5, 0.8333, 0.4106], ["Ga", 0.5, 0.3333, 0.4106], ["Ga", 0.6667, 0.6667, 0.4106], ["Ga", 0.8333, 1.0, 0.4106], ["Ga", 0.6667, 0.1667, 0.4106], ["Ga", 0.8333, 0.5, 0.4106], ["Ga", 0.0, 0.8333, 0.4106], ["Ga", 1.0, 0.3333, 0.4106], ["N", 0.0, 0.5, 0.3976], ["N", 0.1667, 0.8333, 0.3976], ["N", 0.0, 0.0, 0.3976], ["N", 0.1667, 0.3333, 0.3976], ["N", 0.3333, 0.6667, 0.3976], ["N", 0.3333, 0.1667, 0.3976], ["N", 0.5, 0.5, 0.3976], ["N", 0.6667, 0.8333, 0.3976], ["N", 0.5, 0.0, 0.3976], ["N", 0.6667, 0.3333, 0.3976], ["N", 0.8333, 0.6667, 0.3976], ["N", 0.8333, 0.1667, 0.3976], ["Ga", 0.0, 0.5, 0.358], ["Ga", 0.1667, 0.8333, 0.358], ["Ga", 0.0, 0.0, 0.358], ["Ga", 0.1667, 0.3333, 0.358], ["Ga", 0.3333, 0.6667, 0.358], ["Ga", 0.3333, 0.1667, 0.358], ["Ga", 0.5, 0.5, 0.358], ["Ga", 0.6667, 0.8333, 0.358], ["Ga", 0.5, 0.0, 0.358], ["Ga", 0.6667, 0.3333, 0.358], ["Ga", 0.8333, 0.6667, 0.358], ["Ga", 0.8333, 0.1667, 0.358], ["N", 0.1667, 0.6667, 0.345], ["N", 0.3333, 1.0, 0.345], ["N", 0.1667, 0.1667, 0.345], ["N", 0.3333, 0.5, 0.345], ["N", 0.5, 0.8333, 0.345], ["N", 0.5, 0.3333, 0.345], ["N", 0.6667, 0.6667, 0.345], ["N", 0.8333, 1.0, 0.345], ["N", 0.6667, 0.1667, 0.345], ["N", 0.8333, 0.5, 0.345], ["N", 0.0, 0.8333, 0.345], ["N", 1.0, 0.3333, 0.345], ["H", 0.3333, 1.0, 0.3243], ["H", 0.1667, 0.1667, 0.3243], ["H", 0.3333, 0.5, 0.3243], ["H", 0.5, 0.8333, 0.3243], ["H", 0.6667, 0.6667, 0.3243], ["H", 0.6667, 0.1667, 0.3243], ["H", 0.8333, 0.5, 0.3243], ["H", 0.0, 0.8333, 0.3243], ["H", 1.0, 0.3333, 0.3243], ["Ga", 0.9998, 0.5002, 0.0007], ["Ga", 0.1663, 0.8294, 0.0014], ["Ga", 0.0034, 0.004, 0.9999], ["Ga", 0.1621, 0.3287, 0.001], ["Ga", 0.3397, 0.6623, 0.9977], ["Ga", 0.3317, 0.1576, 0.001], ["Ga", 0.491, 0.4884, 0.9992], ["Ga", 0.6758, 0.8243, 0.9997], ["Ga", 0.5008, 0.9989, 0.0], ["Ga", 0.6692, 0.3334, 0.0008], ["Ga", 0.8244, 0.6753, 0.0001], ["Ga", 0.8286, 0.1648, 0.0004], ["N", 0.1714, 0.6633, 0.012], ["N", 0.3324, 0.9931, 0.0144], ["N", 0.1692, 0.1656, 0.0136], ["N", 0.3302, 0.4945, 0.013], ["N", 0.5071, 0.8313, 0.011], ["N", 0.4989, 0.3278, 0.013], ["N", 0.6523, 0.6517, 0.0148], ["N", 0.8336, 0.9999, 0.0126], ["N", 0.6645, 0.1655, 0.0138], ["N", 0.8341, 0.5078, 0.0121], ["N", 0.9994, 0.8334, 0.0125], ["N", 0.9959, 0.3312, 0.0134], ["Ga", 0.1682, 0.6661, 0.0521], ["Ga", 0.3337, 0.9996, 0.0531], ["Ga", 0.1673, 0.1667, 0.0528], ["Ga", 0.3335, 0.4997, 0.0523], ["Ga", 0.501, 0.8328, 0.0515], ["Ga", 0.4999, 0.3332, 0.0524], ["Ga", 0.6643, 0.6643, 0.0533], ["Ga", 0.8332, 0.0002, 0.0523], ["Ga", 0.6661, 0.1663, 0.0528], ["Ga", 0.8333, 0.5016, 0.0522], ["Ga", 1.0, 0.8335, 0.0524], ["Ga", 0.9995, 0.3329, 0.0527], ["N", 0.0, 0.5, 0.0656], ["N", 0.1667, 0.8333, 0.0656], ["N", 0.0, 0.0, 0.0656], ["N", 0.1667, 0.3333, 0.0656], ["N", 0.3333, 0.6667, 0.0656], ["N", 0.3333, 0.1667, 0.0656], ["N", 0.5, 0.5, 0.0656], ["N", 0.6667, 0.8333, 0.0656], ["N", 0.5, 0.0, 0.0656], ["N", 0.6667, 0.3333, 0.0656], ["N", 0.8333, 0.6667, 0.0656], ["N", 0.8333, 0.1667, 0.0656], ["Ga", 0.0, 0.5, 0.1052], ["Ga", 0.1667, 0.8333, 0.1052], ["Ga", 0.0, 0.0, 0.1052], ["Ga", 0.1667, 0.3333, 0.1052], ["Ga", 0.3333, 0.6667, 0.1052], ["Ga", 0.3333, 0.1667, 0.1052], ["Ga", 0.5, 0.5, 0.1052], ["Ga", 0.6667, 0.8333, 0.1052], ["Ga", 0.5, 0.0, 0.1052], ["Ga", 0.6667, 0.3333, 0.1052], ["Ga", 0.8333, 0.6667, 0.1052], ["Ga", 0.8333, 0.1667, 0.1052], ["N", 0.1667, 0.6667, 0.1182], ["N", 0.3333, 1.0, 0.1182], ["N", 0.1667, 0.1667, 0.1182], ["N", 0.3333, 0.5, 0.1182], ["N", 0.5, 0.8333, 0.1182], ["N", 0.5, 0.3333, 0.1182], ["N", 0.6667, 0.6667, 0.1182], ["N", 0.8333, 1.0, 0.1182], ["N", 0.6667, 0.1667, 0.1182], ["N", 0.8333, 0.5, 0.1182], ["N", 0.0, 0.8333, 0.1182], ["N", 1.0, 0.3333, 0.1182], ["Ga", 0.1667, 0.6667, 0.1579], ["Ga", 0.3333, 1.0, 0.1579], ["Ga", 0.1667, 0.1667, 0.1579], ["Ga", 0.3333, 0.5, 0.1579], ["Ga", 0.5, 0.8333, 0.1579], ["Ga", 0.5, 0.3333, 0.1579], ["Ga", 0.6667, 0.6667, 0.1579], ["Ga", 0.8333, 1.0, 0.1579], ["Ga", 0.6667, 0.1667, 0.1579], ["Ga", 0.8333, 0.5, 0.1579], ["Ga", 0.0, 0.8333, 0.1579], ["Ga", 1.0, 0.3333, 0.1579], ["N", 0.0, 0.5, 0.1708], ["N", 0.1667, 0.8333, 0.1708], ["N", 0.0, 0.0, 0.1708], ["N", 0.1667, 0.3333, 0.1708], ["N", 0.3333, 0.6667, 0.1708], ["N", 0.3333, 0.1667, 0.1708], ["N", 0.5, 0.5, 0.1708], ["N", 0.6667, 0.8333, 0.1708], ["N", 0.5, 0.0, 0.1708], ["N", 0.6667, 0.3333, 0.1708], ["N", 0.8333, 0.6667, 0.1708], ["N", 0.8333, 0.1667, 0.1708], ["Ga", 0.0, 0.5, 0.2105], ["Ga", 0.1667, 0.8333, 0.2105], ["Ga", 0.0, 0.0, 0.2105], ["Ga", 0.1667, 0.3333, 0.2105], ["Ga", 0.3333, 0.6667, 0.2105], ["Ga", 0.3333, 0.1667, 0.2105], ["Ga", 0.5, 0.5, 0.2105], ["Ga", 0.6667, 0.8333, 0.2105], ["Ga", 0.5, 0.0, 0.2105], ["Ga", 0.6667, 0.3333, 0.2105], ["Ga", 0.8333, 0.6667, 0.2105], ["Ga", 0.8333, 0.1667, 0.2105], ["N", 0.1667, 0.6667, 0.2234], ["N", 0.3333, 1.0, 0.2234], ["N", 0.1667, 0.1667, 0.2234], ["N", 0.3333, 0.5, 0.2234], ["N", 0.5, 0.8333, 0.2234], ["N", 0.5, 0.3333, 0.2234], ["N", 0.6667, 0.6667, 0.2234], ["N", 0.8333, 1.0, 0.2234], ["N", 0.6667, 0.1667, 0.2234], ["N", 0.8333, 0.5, 0.2234], ["N", 0.0, 0.8333, 0.2234], ["N", 1.0, 0.3333, 0.2234], ["H", 0.3333, 1.0, 0.2441], ["H", 0.1667, 0.1667, 0.2441], ["H", 0.3333, 0.5, 0.2441], ["H", 0.5, 0.8333, 0.2441], ["H", 0.6667, 0.6667, 0.2441], ["H", 0.6667, 0.1667, 0.2441], ["H", 0.8333, 0.5, 0.2441], ["H", 0.0, 0.8333, 0.2441], ["H", 1.0, 0.3333, 0.2441], ["O", 0.6536, 0.8441, 0.6053], ["Nb", 0.6387, 0.179, 0.6203], ["O", 0.1126, 0.1123, 0.8714], ["O", 0.8935, 0.0868, 0.8417], ["O", 0.3948, 0.1351, 0.7313], ["O", 0.6645, 0.6402, 0.7629], ["O", 0.9301, 0.0004, 0.9162], ["O", 0.2044, 0.8669, 0.6044], ["O", 0.6127, 0.101, 0.7547], ["O", 0.1749, 0.4507, 0.7651], ["O", 0.6619, 0.3449, 0.7075], ["O", 0.3168, 0.7076, 0.7996], ["O", 0.049, 0.3098, 0.8132], ["Ga", 0.3105, 0.4368, 0.9434], ["O", 0.8055, 0.3304, 0.8033], ["Nb", 0.2944, 0.1632, 0.8901], ["O", 0.0905, 0.5764, 0.7261], ["Nb", 0.0897, 0.4993, 0.6871], ["Nb", 0.4426, 0.4437, 0.8426], ["O", 0.1859, 0.1919, 0.676], ["O", 0.3511, 0.1402, 0.9643], ["O", 0.7992, 0.586, 0.8095], ["O", 0.9872, 0.3014, 0.9228], ["O", 0.1892, 0.5065, 0.6557], ["Nb", 0.5031, 0.7122, 0.6242], ["Nb", 0.0209, 0.1607, 0.6818], ["Ga", 0.7415, 0.2762, 0.6835], ["O", 0.0196, 0.0288, 0.9629], ["O", 0.5635, 0.7395, 0.6603], ["O", 0.4662, 0.4407, 0.961], ["O", 0.0622, 0.5931, 0.9044], ["Ga", 0.5238, 0.116, 0.8473], ["Ga", 0.6262, 0.3669, 0.8916], ["O", 0.2383, 0.2644, 0.9195], ["O", 0.9045, 0.4393, 0.6742], ["Ga", 0.2367, 0.7554, 0.6258], ["O", 0.6013, 0.3538, 0.7699], ["O", 0.4949, 0.9485, 0.7037], ["Nb", 0.5311, 0.3222, 0.7326], ["O", 0.4978, 0.558, 0.6066], ["Ga", 0.9565, 0.9468, 0.8823], ["O", 0.5145, 0.1007, 0.8112], ["Nb", 0.8954, 0.5693, 0.6329], ["O", 0.1533, 0.3226, 0.964], ["Ga", 0.4137, 0.7129, 0.9272], ["O", 0.6254, 0.1587, 0.6575], ["O", 0.3566, 0.8373, 0.9199], ["Nb", 0.9248, 0.6379, 0.8975], ["Ga", 0.4469, 0.9993, 0.7361], ["O", 0.075, 0.3803, 0.867], ["Nb", 0.855, 0.3397, 0.9426], ["O", 0.1773, 0.8351, 0.964], ["Nb", 0.4389, 0.7892, 0.6832], ["O", 0.6006, 0.0047, 0.8582], ["O", 0.7248, 0.7147, 0.7082], ["Nb", 0.8769, 0.7868, 0.6858], ["O", 0.5191, 0.0034, 0.6049], ["O", 0.4988, 0.6154, 0.86], ["O", 0.2384, 0.0166, 0.9148], ["O", 0.809, 0.1806, 0.9635], ["Ga", 0.4845, 0.7077, 0.7967], ["O", 0.7094, 0.5654, 0.8895], ["O", 0.5236, 0.2359, 0.5964], ["O", 0.8017, 0.1942, 0.6049], ["Nb", 0.9982, 0.3651, 0.7845], ["Ga", 0.5009, 0.2977, 0.95], ["O", 0.9694, 0.2359, 0.6528], ["Ga", 0.8938, 0.867, 0.9434], ["O", 0.9015, 0.5409, 0.8581], ["O", 0.7896, 0.4047, 0.9126], ["O", 0.674, 0.3371, 0.9632], ["O", 0.6388, 0.8543, 0.812], ["O", 0.243, 0.721, 0.6887], ["Ga", 0.153, 0.7595, 0.717], ["O", 0.4905, 0.5495, 0.8061], ["O", 0.0487, 0.5657, 0.7837], ["Nb", 0.7143, 0.945, 0.8445], ["O", 0.0332, 0.8114, 0.705], ["Ga", 0.6326, 0.5201, 0.7911], ["O", 0.0791, 0.6744, 0.6471], ["O", 0.3998, 0.8109, 0.6454], ["O", 0.7793, 0.1596, 0.7035], ["O", 0.0115, 0.49, 0.6085], ["Nb", 0.575, 0.6739, 0.7347], ["Ga", 0.0744, 0.3781, 0.6281], ["O", 0.1543, 0.3142, 0.6053], ["O", 0.3266, 0.6735, 0.6042], ["O", 0.8857, 0.2062, 0.7632], ["O", 0.9749, 0.4861, 0.9634], ["O", 0.9108, 0.9532, 0.6714], ["Ga", 0.6299, 0.2056, 0.7853], ["O", 0.491, 0.2398, 0.9151], ["Ga", 0.0765, 0.245, 0.8481], ["O", 0.9101, 0.7218, 0.9296], ["Nb", 0.7974, 0.075, 0.734], ["O", 0.6737, 0.8831, 0.7377], ["O", 0.7648, 0.8455, 0.8705], ["O", 0.4826, 0.9933, 0.9633], ["Nb", 0.3231, 0.952, 0.9423], ["O", 0.2822, 0.8324, 0.7455], ["O", 0.9492, 0.0716, 0.7207], ["O", 0.4465, 0.3554, 0.8768], ["Nb", 0.7792, 0.4428, 0.8322], ["O", 0.9953, 0.8056, 0.8788], ["O", 0.8799, 0.6669, 0.6043], ["Nb", 0.2241, 0.6414, 0.7669], ["O", 0.5738, 0.396, 0.8265], ["O", 0.0781, 0.3466, 0.7027], ["Ga", 0.6253, 0.6761, 0.8882], ["O", 0.4393, 0.6809, 0.7598], ["O", 0.4828, 0.4557, 0.728], ["Ga", 0.11, 0.4554, 0.8993], ["O", 0.6638, 0.2914, 0.8607], ["O", 0.8245, 0.6489, 0.6596], ["O", 0.7758, 0.7779, 0.9722], ["O", 0.3696, 0.0903, 0.8658], ["O", 0.7448, 0.3902, 0.6255], ["O", 0.2885, 0.5318, 0.9141], ["O", 0.3696, 0.6323, 0.9622], ["Ga", 0.0599, 0.1753, 0.9365], ["O", 0.4364, 0.6574, 0.7072], ["O", 0.5833, 0.7366, 0.9183], ["O", 0.2629, 0.3165, 0.8361]]}, "definitions": "The barrier for holes is the channel's valence edge less the insulator's, and that for electrons is the insulator's conduction edge less the channel's. By our own rule, the glass's valence edge passes over one filled level for every 20 anions, which in oxides usually puts it 0.2 to 0.7 eV under the highest, and with nitrogen can put it further. Its conduction edge passes over up to as many empty levels that are spread over fewer than ten atoms.", "run_times": ["r²SCAN and HSE06 on the channel's crystal (4 atoms): 11 s on 16 vCPUs (Intel Xeon).", "melt, quench and vibrations of the glass with PET-MAD, 6 runs (108 atoms): 2,127 to 2,762 s each on 4 vCPUs (AMD EPYC).", "r²SCAN relaxation of the glass in the DFT code, 6 runs (108 atoms): 172 to 820 s each on 16 vCPUs (AMD EPYC, Intel Xeon).", "levels of the glass in the DFT code, once with HSE06 and twice with dielectric-dependent PBE0, 6 runs (108 atoms): 312 to 695 s each on 16 vCPUs (AMD EPYC, Intel Xeon).", "melt and quench of the insulator on the channel with PET-MAD, 10 runs (291 atoms): 817 to 1,413 s each on 16 vCPUs (AMD EPYC, Intel Xeon).", "r²SCAN relaxation of the stack in the DFT code, 10 runs (381 atoms): 419 to 1,259 s each on 16 vCPUs (AMD EPYC, Intel Xeon)."]}